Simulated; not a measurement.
{"formula": "La2Cu4ZnGa3", "space_group": "P-4m2", "property": "electric field gradients and quadrupole couplings", "method": {"name": "r²SCAN", "program": "dft", "known_error": "In our tests on 74 crystals, 83 quadrupole couplings of various elements lay typically 10% from the measured ones, and within 25% four times in five, though small ones can be far off."}, "notes": ["The gradients are for atoms at rest. Vzz is the tensor's principal value of largest size. A coupling is the size of eQVzz/h, for the isotope's tabulated quadrupole moment Q (Stone, IAEA, INDC(NDS)-0833, 2021). A site's number counts its element's sites in the structure's order."], "caution": "Some of these results are doubtful; see the notes after them.", "values": {"sites": {"La": {"Vzz_1e21_V_per_m2": 5.65, "asymmetry": 0.5, "isotope": "139La", "quadrupole_coupling_size_MHz": 28.1, "highest_NQR_line_MHz": 5.87}, "Cu1": {"Vzz_1e21_V_per_m2": 0.67, "asymmetry": 0.0, "Vzz_axis": "along c", "isotope": "63Cu", "quadrupole_coupling_size_MHz": 3.58, "highest_NQR_line_MHz": 1.79}, "Cu2": {"Vzz_1e21_V_per_m2": 0.57, "asymmetry": 0.0, "Vzz_axis": "along c", "isotope": "63Cu", "quadrupole_coupling_size_MHz": 3.01, "highest_NQR_line_MHz": 1.5}, "Cu3": {"Vzz_1e21_V_per_m2": 1.83, "asymmetry": 0.52, "Vzz_axis": "at right angles to c", "isotope": "63Cu", "quadrupole_coupling_size_MHz": 9.72, "highest_NQR_line_MHz": 5.08}, "Zn": {"Vzz_1e21_V_per_m2": 2.21, "asymmetry": 0.0, "isotope": "67Zn", "quadrupole_coupling_size_MHz": 6.53, "highest_NQR_line_MHz": 1.96}, "Ga1": {"Vzz_1e21_V_per_m2": -2.3, "asymmetry": 0.0, "isotope": "69Ga", "quadrupole_coupling_size_MHz": 9.52, "highest_NQR_line_MHz": 4.76}, "Ga2": {"Vzz_1e21_V_per_m2": 1.02, "asymmetry": 0.13, "isotope": "69Ga", "quadrupole_coupling_size_MHz": 4.23, "highest_NQR_line_MHz": 2.12}}}, "structure": {"cell": {"a": 4.315, "c": 9.817}, "sites": [["La", "2g", 0, 0.5, 0.2446], ["Cu", "1a", 0, 0, 0], ["Cu", "1b", 0.5, 0.5, 0], ["Cu", "2g", 0, 0.5, 0.6254], ["Zn", "1c", 0.5, 0.5, 0.5], ["Ga", "1d", 0, 0, 0.5], ["Ga", "2g", 0, 0.5, 0.8733]], "relaxed_in": "r²SCAN", "starting_structure": "a calculated one from the Alexandria database"}, "ground_state": {"method": "r²SCAN", "program": "dft", "energy_above_hull_meV_per_atom": 25, "magnetic_order": "none"}, "notes_on_the_results": {"notes": ["At Cu1, a coarser mesh of k-points changes the gradient by 6%.", "At Cu2, a coarser mesh of k-points changes the gradient by 8%.", "By Löwdin's projections, Cu1's d orbitals hold 9.69 electrons, and dxy + dx²−y² − (dxz + dyz)/2 − dz² is +0.01, with z along the axis of Vzz; Cu2's d orbitals hold 9.69 electrons, and dxy + dx²−y² − (dxz + dyz)/2 − dz² is +0.01, with z along the axis of Vzz; Cu3's d orbitals hold 9.71 electrons, and dxy + dx²−y² − (dxz + dyz)/2 − dz² is −0.02, with z along the axis of Vzz. These counts move charge from anions to cations, so they compare only between sites with like neighbours, and to about 0.03 electron. A positive imbalance makes Vzz more positive, but uneven p orbitals, which aren't counted, often outweigh it.", "At La, Zn, Ga1 and Ga2, a coarser mesh of k-points may change the gradient by up to a quarter, or by 0.04 × 10²¹ V/m² where it is small."]}, "run_times": {"this_property": ["r²SCAN single point with electric field gradients (10 atoms, 2,250 k-points): 41 s on 16 vCPUs (AMD EPYC).", "r²SCAN single point with electric field gradients (10 atoms, 1,024 k-points): 97 s on 4 vCPUs (AMD EPYC).", "r²SCAN single point (10 atoms, 486 k-points): 58 s on 4 vCPUs (AMD EPYC).", "Together these used 21 vCPU-minutes."]}}